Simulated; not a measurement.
{"formula": "VCoIrZn", "space_group": "F-43m", "property": "altermagnetism and spin splitting", "method": {"name": "r²SCAN", "program": "dft", "known_error": "Its classing of a given order agreed with a second analysis for all 137 antiferromagnets in our tests, so it is as sure as the calculated order and structure."}, "notes": ["The values leave out spin–orbit coupling.", "The remaining notes are on the crystal's structure and ground state.", "r²SCAN can give a metal moments that are too large, or that the real one lacks, and can choose the wrong order."], "caution": "The crystal's structure or ground state is in some doubt; see the notes after the results.", "values": {"is_altermagnet": false, "largest_spin_moment_within_a_sphere_μB": 1.6}, "structure": {"cell": {"a": 5.898}, "sites": [["V", "4a", 0, 0, 0], ["Co", "4c", 0.25, 0.25, 0.25], ["Ir", "4d", 0.75, 0.75, 0.75], ["Zn", "4b", 0.5, 0.5, 0.5]], "relaxed_in": "r²SCAN", "starting_structure": "a calculated one from the Alexandria database"}, "ground_state": {"method": "r²SCAN", "program": "dft", "energy_above_hull_meV_per_atom": 0, "magnetic_order": "antiferromagnetic"}, "notes_on_the_results": {"notes": ["In the calculated order, spins are opposed in 2/3 of the Co–Co pairs at 4.17 Å and in none at 5.90 Å. The real crystal's pattern can be another.", "It isn't an altermagnet, since a translation takes one spin's atoms to the other's, which makes the two spins' bands the same at every k-point. None of the orders that were searched is one.", "The remaining notes are on the crystal's structure and ground state.", "In its magnetic order, a distortion strains the crystal by up to 0.4%, which is averaged out in the structure that is given."]}}